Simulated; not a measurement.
{"formula": "C14H10N2O4W", "space_group": "C2/c", "property": "orbital make-up of the electronic states", "method": {"name": "r²SCAN+rVV10, with Löwdin's projections of the states", "program": "our DFT code", "known_error": "In our tests on 61 crystals, our DFT code and VASP agreed within 0.05 eV on a centre and 1 point on a share nine times in ten, but another choice of orbitals often changes a share by 10 to 60% of itself, and typically moves a centre by 0.1 eV, or by 0.3 for an early metal's d and 0.7 for a metal's p."}, "notes": ["Our DFT code projects the states on free atoms' orbitals, made orthogonal by Löwdin's method, and our own script averages over energy, so counts and shares are approximate.", "A shell's centre is the mean energy of the middle 80% of its filled states, over all its element's atoms, and its marks are the means around their 10% and 90% points. Its count includes its share of the bonds, so a formally empty shell has one too.", "What a shell has below the lowest energy that is counted, as in the 2s bands of N, O and F, is left out, so its count can be short.", "Energies are from the valence-band top, and states are counted down to −12 eV. A shell may have gaps between its marks, so its centre is a mean and needn't be a level. Weight in a distant band can pull a mark far out, and the centre too.", "The shares of the highest filled and the lowest empty state are means over any states that are degenerate with them. Those within 0.3 eV can differ, since a flatter band nearby can outweigh that state.", "The rest of the states lies in shells that aren't named, such as most elements' outer s, or in no orbital, as between the atoms. Most metals' empty p shells aren't projected on, so their neighbours' counts and shares take in part of that weight.", "These states are calculated without spin–orbit coupling, which would split W 5d.", "The remaining notes are on the crystal's structure and ground state.", "In a crystal of molecules, the gap in r²SCAN+rVV10 was typically 35 to 45% narrower than by G₀W₀ in our tests."], "structure": {"cell": {"a": 7.317, "b": 14.451, "c": 12.819, "beta": 90.48}, "sites": [["N", "8f", 0.1496, 0.2474, 0.3319], ["H", "8f", 0.0757, 0.1951, 0.908], ["H", "8f", 0.0727, 0.4559, 0.4384], ["H", "8f", 0.0839, 0.3263, 0.1479], ["H", "8f", 0.0882, 0.0525, 0.5334], ["H", "8f", 0.1032, 0.3209, 0.6757], ["W", "4e", 0, 0.1305, 0.25], ["C", "8f", 0.0622, 0.3237, 0.3653], ["C", "8f", 0.0702, 0.1876, 0.6032], ["C", "8f", 0.1476, 0.0339, 0.3166], ["C", "8f", 0.1511, 0.3965, 0.4139], ["C", "8f", 0.1615, 0.1086, 0.5706], ["C", "8f", 0.1689, 0.2576, 0.6507], ["C", "8f", 0.182, 0.1285, 0.1319], ["O", "8f", 0.2121, 0.3756, 0.9344], ["O", "8f", 0.2394, 0.0237, 0.8537]], "relaxed_in": "r²SCAN+rVV10", "starting_structure": "a measured one from the Crystallography Open Database"}, "values": {"filled_shells": {"N 2p": {"electrons_per_atom": 3.2, "centre_eV": -5.21, "lower_mark_eV": -8.5, "upper_mark_eV": -3.1}, "H 1s": {"electrons_per_atom": 0.6, "centre_eV": -6.73, "lower_mark_eV": -10.0, "upper_mark_eV": -4.2}, "W 5d": {"electrons_per_atom": 5.0, "centre_eV": -2.26, "lower_mark_eV": -7.5, "upper_mark_eV": -0.1}, "C 2p": {"electrons_per_atom": 2.5, "centre_eV": -5.72, "lower_mark_eV": -9.1, "upper_mark_eV": -2.4}, "O 2p": {"electrons_per_atom": 4.5, "centre_eV": -6.47, "lower_mark_eV": -9.2, "upper_mark_eV": -3.2}}, "shares_within_0.3_eV_of_the_valence_band_top_percent": {"W 5d": 54, "O 2p": 22, "C 2p": 22, "the rest": 2}, "shares_within_0.3_eV_of_the_conduction_band_bottom_percent": {"C 2p": 68, "N 2p": 17, "O 2p": 8, "W 5d": 1, "the rest": 5}, "shares_of_the_highest_filled_state_percent": {"W 5d": 55, "O 2p": 21, "C 2p": 21, "N 2p": 1, "the rest": 2}, "shares_of_the_lowest_empty_state_percent": {"C 2p": 69, "N 2p": 15, "O 2p": 9, "W 5d": 1, "the rest": 6}}, "ground_state": {"method": "r²SCAN+rVV10", "program": "our DFT code", "energy_above_hull_meV_per_atom": 323, "magnetic_order": "none"}, "notes_on_the_results": {"notes": ["The remaining notes are on the crystal's structure and ground state.", "Its volume ends 7% smaller than in the measured structure from which it began. The calculation leaves out thermal and zero-point expansion."]}, "run_times": {"this_property": ["Our DFT code, r²SCAN+rVV10 single point with density of states (62 atoms, 48 k-points, 405-point k-mesh for the density of states): 2.3 min on 16 vCPUs (Intel Xeon)."]}}